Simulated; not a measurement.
{"formula": "V4SiTe8", "space_group": "F-43m", "property": "phonon spectrum", "method": {"name": "harmonic phonons by finite displacements in r²SCAN+rVV10", "program": "Our DFT code for the forces and phonopy 4.13 for the interpolation, with our own scripts for the force constants and sums", "known_error": "In our tests of r²SCAN, 11 of 136 crystals with a measured structure had an imaginary mode, and in 7 crystals whose lowest mode was at 20i to 73i cm⁻¹, VASP's lay within 9 cm⁻¹ of it."}, "notes": ["The force constants are from frozen waves at 3 distinct wavevectors, on a superlattice that is at least 15 Å across.", "The electrons are smeared by 0.15 eV, which weakens any anomaly that comes from the Fermi surface.", "The zone's boundary is listed only where a wave doubles the cell.", "The k-points can move a metal's low modes far: in our tests a denser mesh raised one by half in one metal, and made a large imaginary one real in another.", "The dispersion's lines are in the reciprocal axes of the conventional cell, and run from Γ up to the wave that doubles the primitive cell. A point with * is interpolated, which is least sure for the lowest branches, and can make a real mode imaginary.", "A negative frequency is an imaginary one.", "The values leave out spin–orbit coupling.", "The remaining notes are on the crystal's structure and ground state.", "r²SCAN+rVV10 can give a metal moments that are too large, or that the real one lacks, and can choose the wrong order."], "caution": "Some of these results are doubtful; see the notes after them.", "values": {"has_imaginary_modes": true, "most_imaginary_frequency_cm-1": -158, "most_imaginary_at": "Γ", "highest_frequency_cm-1": 303, "optical_frequencies_at_gamma_cm-1": [-158, -158, -101, -101, -101, 67, 67, 67, 82, 82, 82, 101, 101, 101, 105, 105, 127, 127, 127, 140, 140, 145, 154, 164, 164, 164, 206, 206, 206, 226, 226, 226, 252, 303, 303, 303], "frequencies_at_zone_boundary_cm-1": {"X": [-149, -128, -128, -123, -76, 57, 57, 69, 69, 82, 87, 89, 89, 91, 105, 109, 110, 111, 111, 119, 119, 123, 124, 131, 133, 144, 165, 165, 175, 207, 210, 210, 224, 224, 227, 228, 295, 295, 302], "L": [-143, -143, -120, -120, -75, 45, 45, 63, 68, 68, 87, 93, 93, 94, 105, 105, 105, 113, 115, 115, 122, 122, 128, 134, 134, 144, 166, 166, 175, 208, 208, 208, 223, 223, 230, 234, 300, 300, 300]}, "dispersion_cm-1": {"(ζ, 0, 0)": {"ζ = 0": [-158, -158, -101, -101, -101, 0, 0, 0, 67, 67, 67, 82, 82, 82, 101, 101, 101, 105, 105, 127, 127, 127, 140, 140, 145, 154, 164, 164, 164, 206, 206, 206, 226, 226, 226, 252, 303, 303, 303], "ζ = 1/2*": [-153, -143, -115, -115, -87, 40, 40, 53, 67, 67, 75, 87, 87, 95, 103, 106, 108, 108, 109, 117, 122, 122, 137, 137, 138, 148, 165, 165, 170, 206, 208, 208, 225, 225, 227, 240, 299, 299, 303], "ζ = 1": [-149, -128, -128, -123, -76, 57, 57, 69, 69, 82, 87, 89, 89, 91, 105, 109, 110, 111, 111, 119, 119, 123, 124, 131, 133, 144, 165, 165, 175, 207, 210, 210, 224, 224, 227, 228, 295, 295, 302]}, "(ζ, ζ, 0)": {"ζ = 0": [-158, -158, -101, -101, -101, 0, 0, 0, 67, 67, 67, 82, 82, 82, 101, 101, 101, 105, 105, 127, 127, 127, 140, 140, 145, 154, 164, 164, 164, 206, 206, 206, 226, 226, 226, 252, 303, 303, 303], "ζ = 1/2*": [-143, -142, -121, -109, -94, 43, 61, 66, 67, 70, 74, 90, 94, 100, 104, 106, 107, 109, 113, 114, 118, 122, 132, 134, 135, 144, 165, 168, 172, 207, 208, 209, 223, 223, 230, 234, 299, 300, 300], "ζ = 1": [-149, -128, -128, -123, -76, 57, 57, 69, 69, 82, 87, 89, 89, 91, 105, 109, 110, 111, 111, 119, 119, 123, 124, 131, 133, 144, 165, 165, 175, 207, 210, 210, 224, 224, 227, 228, 295, 295, 302]}, "(ζ, ζ, ζ)": {"ζ = 0": [-158, -158, -101, -101, -101, 0, 0, 0, 67, 67, 67, 82, 82, 82, 101, 101, 101, 105, 105, 127, 127, 127, 140, 140, 145, 154, 164, 164, 164, 206, 206, 206, 226, 226, 226, 252, 303, 303, 303], "ζ = 1/4*": [-150, -150, -111, -111, -91, 30, 30, 56, 65, 69, 69, 87, 87, 93, 103, 104, 104, 108, 108, 116, 124, 124, 138, 138, 139, 149, 165, 165, 169, 207, 207, 207, 225, 225, 229, 243, 301, 301, 301], "ζ = 1/2": [-143, -143, -120, -120, -75, 45, 45, 63, 68, 68, 87, 93, 93, 94, 105, 105, 105, 113, 115, 115, 122, 122, 128, 134, 134, 144, 166, 166, 175, 208, 208, 208, 223, 223, 230, 234, 300, 300, 300]}}, "density_of_states": {"bin_width_cm-1": 20, "percent_of_modes": [0, 1, 4, 10, 8, 18, 11, 3, 8, 0, 8, 10, 0, 0, 4, 3], "percent_imaginary": 12.8}, "mean_frequency_cm-1": null, "zero_point_energy_meV_per_atom": null, "vibrational_entropy_J_per_K_mol_atoms": null, "isochoric_heat_capacity_J_per_K_mol_atoms": null}, "structure": {"cell": {"a": 11.057}, "sites": [["V", "16e", 0.3916, 0.3916, 0.3916], ["Si", "4a", 0, 0, 0], ["Te", "16e", 0.1356, 0.1356, 0.1356], ["Te", "16e", 0.6307, 0.6307, 0.6307]], "relaxed_in": "r²SCAN+rVV10", "starting_structure": "a calculated one, made by putting other elements into a structure from the Materials Project or the Crystallography Open Database and relaxing it with the learned potential PET-OMat"}, "ground_state": {"method": "r²SCAN+rVV10", "program": "our DFT code", "energy_above_hull_meV_per_atom": 71, "magnetic_order": "ferromagnetic"}, "notes_on_the_results": {"notes": ["The imaginary modes weren't calculated again with more k-points, although too few can make one where the bands are steep.", "There are imaginary modes at 3 of the 3 wavevectors that were calculated. The lowest calculated mode is 158i cm⁻¹ at Γ. It has 93% of its kinetic energy on V. V moves furthest. So in r²SCAN the crystal would distort at 0 K, but that functional can invent such a mode in a magnetic metal. In our test it gave a stable ferromagnet (hcp Co) a mode of about 250i cm⁻¹ in two codes, where PBEsol has a real one at 266 cm⁻¹. But 13% of the modes in its spectrum are imaginary, against 1% in that test.", "The sums over the modes don't count as values, since they need every mode to be real. With every imaginary mode, which is 12.8% of all, taken as a real one of the same size, the sums over the zone give a mean frequency of 145 cm⁻¹, a zero-point energy of 26.9 meV per atom, and at 298 K an entropy of 37.2 and a heat capacity of 23.8 J/(K·mol of atoms). The lowest gap in the spectrum runs from 154 to 164 cm⁻¹.", "The forces are those of its calculated ferromagnetic order at 0 K."]}, "run_times": {"this_property": ["Our DFT code, r²SCAN+rVV10 single point (13 atoms, 128 k-points, spin-polarised): 34 s on 4 vCPUs (AMD EPYC).", "Our DFT code, r²SCAN+rVV10 single point, 23 runs (spin-polarised): from 53 s (13 atoms, 128 k-points) to 3.0 min (26 atoms, 64 k-points) on 16 vCPUs (AMD EPYC), summing to 50 min.", "phonopy, phonon spectrum and thermal properties from given force constants (13 atoms): 2 s on 4 vCPUs (AMD EPYC).", "phonopy, phonon density of states from given force constants (13 atoms): 2 s on 4 vCPUs (AMD EPYC).", "phonopy, phonon dispersion from given force constants (13 atoms): 2 s on 4 vCPUs (AMD EPYC).", "Together these used 13 vCPU-hours."]}}